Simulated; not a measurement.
{"formula": "Ba6P2I3Br", "space_group": "C2/m", "property": "Bader charges", "method": {"name": "r²SCAN+rVV10, with Bader's analysis of the density", "program": "our DFT code", "known_error": "In our tests on over 100 crystals, our DFT code's and VASP's mean charges of an element differed by 0.01 e in the median, and by about 0.3 e at most, in perchlorates, where our DFT code's match a calculation with all the electrons."}, "notes": ["A Bader charge is not an oxidation state: in a salt it's usually smaller, and in an alloy it also counts how the atoms share the space.", "Our own script averages the atoms' charges, and gives any maximum of the density on a bond between two like atoms of a non-metal or metalloid to those atoms.", "Electrons between the atoms, as in an electride, count as an atom's unless the density has a maximum there.", "The values leave out spin–orbit coupling."], "values": {"mean_charges_e": {"Ba": 1.27, "P": -2.0, "I": -0.91, "Br": -0.92}, "mean_basin_volumes_Å3": {"Ba": 30.5, "P": 43.8, "I": 52.1, "Br": 39.9}}, "structure": {"cell": {"a": 8.183, "b": 14.131, "c": 8.515, "beta": 108.51}, "sites": [["Ba", "4i", 0.2187, 0, 0.2103], ["Ba", "8j", 0.2476, 0.3241, 0.2149], ["P", "4g", 0, 0.1676, 0], ["I", "2c", 0, 0, 0.5], ["I", "4h", 0, 0.3397, 0.5], ["Br", "2b", 0, 0.5, 0]], "relaxed_in": "r²SCAN+rVV10", "starting_structure": "a calculated one from the Alexandria database"}, "ground_state": {"method": "r²SCAN+rVV10", "program": "our DFT code", "energy_above_hull_meV_per_atom": 0, "magnetic_order": "none"}, "run_times": {"this_property": ["Our DFT code, r²SCAN+rVV10 single point with Bader charges (12 atoms, 192 k-points): 29 s on 16 vCPUs (Intel Xeon)."]}}